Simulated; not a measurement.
{"formula": "CeGaO3", "space_group": "Pnma", "property": "a calculation that gave no result", "of": {"calculation": "a slab", "settings": {"faces": 3, "most_electrons": 3000, "hybrid_electrons": 1650, "states": true, "thickness": 12, "hybrid": true}, "face": "(1 0 0)"}, "method": {"name": "a slab, for the crystal as relaxed in r²SCAN+U (U = 1 eV on Ce)", "program": "dft"}, "notes": ["The remaining notes are on the crystal's structure and ground state.", "In our tests on UO₂, CeO₂ and CeF₃, the gap in r²SCAN+U was about 1 to 3 eV too narrow (against the measured gaps in Chen and Kaltsoyannis, J. Phys. Chem. C 126, 11426, 2022; Lukens et al., Chemical Science, 2023; and Itoh et al., Journal of Luminescence, 2009).", "r²SCAN+U can choose the wrong magnetic order, or give one to a crystal that really has none."], "caution": "The crystal's structure or ground state is in some doubt; see the notes after the results.", "structure": {"cell": {"a": 5.516, "b": 7.771, "c": 5.463}, "sites": [["Ce", "4c", 0.0296, 0.25, 0.4934], ["Ga", "4a", 0, 0, 0], ["O", "4c", 0.4863, 0.25, 0.5736], ["O", "8d", 0.2156, 0.539, 0.7154]], "relaxed_in": "r²SCAN+U (U = 1 eV on Ce)", "starting_structure": "a calculated one from the Open Quantum Materials Database"}, "ground_state": {"method": "r²SCAN+U", "program": "dft", "energy_above_hull_meV_per_atom": 0, "magnetic_order": "ferromagnetic", "kind_of_order_is_decided_in_this_method": false}, "notes_on_the_results": {"notes": ["The slab of (1 0 0) gave no values. A run needed more time or memory than it was given.", "The remaining notes are on the crystal's structure and ground state.", "The magnetic order is undecided, since the lowest states are too close to rank with confidence."]}, "run_times": {"this_calculation": ["The learned potential PET-OMat, first guess at the structure, which DFT may not use (20 atoms): 12 s on 4 vCPUs (AMD EPYC).", "The learned potential PET-OMat, screening and relaxations of candidate slabs, 3 runs (at most 96 atoms): from 2.4 min (1 face) to 7.1 min (12 faces) on 16 vCPUs (AMD EPYC), summing to 12 min.", "r²SCAN+U relaxation in a fixed cell, with its SCF unconverged, 5 runs (spin-polarised, cell with vacuum): from 3.5 min (40 atoms, 9 k-points) to 46 min (80 atoms, 6 k-points) on 16 vCPUs, summing to 2.0 h.", "r²SCAN+U relaxation in a fixed cell, unfinished, 3 runs (spin-polarised, cell with vacuum): from 5.0 h to 5.0 h (both of those: 80 atoms, 6 k-points) on 32 vCPUs, summing to 15 h.", "r²SCAN+U relaxation in a fixed cell, 2 runs (40 atoms, 9 k-points, spin-polarised, cell with vacuum, 7 steps): 68 min to 2.8 h each on 16 vCPUs.", "r²SCAN+U single point with band energies (20 atoms, 32 k-points, bands at 1 k-point, spin-polarised): 90 s on 4 vCPUs (Intel Xeon).", "HSE06 single point with band energies (20 atoms, 32 k-points, bands at 1 k-point, spin-polarised): 4.3 min on 16 vCPUs (AMD EPYC).", "Together these used 581 vCPU-hours."]}}